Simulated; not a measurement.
{"formula": "ZrS3", "space_group": "P2_1/m", "property": "the electronic and static permittivities, Born charges and optical vibrations at Γ", "method": {"name": "the dielectric response, starting from the crystal as relaxed in PBE+D3", "program": "our DFT code", "run_in": "PBE+D3", "as_run": ["Our DFT code calculated the response to a field and the vibrations at Γ by perturbation theory in PBE+D3, for the relaxed crystal."], "by_quantity": ["birefringence: PBE+D3, of the electrons alone, at long wavelengths; in size", "refractive index: PBE+D3, of the electrons alone, at long wavelengths"], "in_general": "Perturbation theory gives the electronic permittivity and, except in most magnets, the Born charges. Where it can't take the ground state's functional, another stands in. Harmonic vibrations give the ions' part. Against measurements, r²SCAN's electronic permittivity was typically 5% off (HSE06's 2%), at worst 31% high or 66% low, and the top frequency 3%. Across 120 crystals, r²SCAN's static permittivity was typically 4% off below 20, and 21% above. Our DFT code gives the electrons' response and force constants. A repeat uses VASP. Our own scripts take slopes where runs give only forces or Berry phases, impose symmetry and sum rules, find the modes, and apply Gonze and Lee's formulas.", "caveats": ["In our tests r²SCAN's ε∞ was 7% above measurement in GaAs, but 29% in Cu₂O, whose band edge has d states."]}, "notes": ["Our DFT code calculated the response to a field and the vibrations at Γ by perturbation theory in PBE+D3, for the relaxed crystal."], "caution": "Some of these results are doubtful; see the notes after them.", "structure": {"cell": {"a": 5.085, "b": 3.609, "c": 8.899, "beta": 97.04}, "sites": [["Zr", "2e", 0.2166, 0.25, 0.3436], ["S", "2e", 0.0297, 0.25, 0.8306], ["S", "2e", 0.6211, 0.25, 0.8358], ["S", "2e", 0.7377, 0.25, 0.4441]], "relaxed_in": "PBE+D3", "starting_structure": "a calculated one from the Materials Project"}, "values": {"electronic_permittivity": 8.06, "static_permittivity": 11.2, "refractive_index": 2.838, "birefringence": 0.623, "lowest_optical_vibration_at_Γ_in_cm⁻¹": 79, "highest_vibration_at_Γ_without_the_longitudinal_shift_in_cm⁻¹": 514, "highest_vibration_at_Γ_with_the_longitudinal_shift_in_cm⁻¹": 514}, "notes_on_the_results": {"notes": ["Electronic permittivity ε∞, with the ions held: 9.57 along b, and from 6.10 to 8.50 in the plane of a and c, with a mean of 8.06. Well below the gap and above the vibrations, the mean gives a refractive index of 2.838, and the birefringence is 0.623. Light that passes straight through the layers has indices of 2.916 and 3.093, which differ by 0.177. In PBE+D3, whose gaps are usually too narrow, the least direct gap is only 1.17 eV, so the index and the figures that follow from it may be too large. In our tests r²SCAN's ε∞ was 7% above measurement in GaAs, but 29% in Cu₂O, whose band edge has d states.", "Born charges in e, as means over directions: Zr +3.44 (principal values +2.04, +2.68 and +5.62), S1 −0.83 (principal values −1.58, −0.78 and −0.12), S2 −0.76 (principal values −1.62, −0.68 and +0.03), S3 −1.86 (principal values −2.42, −2.09 and −1.07).", "Static permittivity, with the ions free and the cell held: 16.8 along b, and from 6.66 to 10.2 in the plane of a and c, with a mean of 11.2. For a field straight across the layers it is 6.66. Of the 3.17 that the ions add to the mean, 2.28 comes from the vibration at 242 cm⁻¹ (kinetic energy 51% Zr and 49% S) and 0.39 from that at 308 cm⁻¹ (59% S and 41% Zr). The lowest vibration that adds 0.1 or more is at 214 cm⁻¹ (100% S), and adds 0.12. The polar vibrations' mean frequency, weighted by what each adds and taken over inverse squares, is 250 cm⁻¹. That leaves out those under 214 cm⁻¹, which together add only 0.07.", "Optical vibrations at Γ, without the longitudinal shift, run from 79 to 514 cm⁻¹, and number 21. The lowest one's kinetic energy is 82% S and 18% Zr, and the highest one's 98% S. With the field that a long polar wave brings, the highest frequency in any direction is 514 cm⁻¹."], "on_the_method": {"caveats": ["In PBE+D3, whose gaps are usually too narrow, the least direct gap is only 1.17 eV, so the index and the figures that follow from it may be too large."]}}, "run_times": {"this_calculation": ["Our DFT code, PBE+D3 DFPT Γ-point phonons, permittivity and Born charges with their ground state (8 atoms, 150 k-points, 720-point k-mesh for the field's response in a reduced basis): 57 s on 16 vCPUs (AMD EPYC)."]}}